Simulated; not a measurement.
{"title": "A matched pair for the selective deposition of HfO₂: HfCp(NMe₂)₃, with NMe₃ as the inhibitor, on W(110) and on Si₃N₄", "precursor": "HfCp(NMe₂)₃ [(cyclopentadienyl)tris(dimethylamido)hafnium]", "inhibitor": "NMe₃ [trimethylamine]", "co-reactant": "H₂O [water]", "series": ["Selective deposition: each precursor, after NMe₃ [trimethylamine], on two surfaces. The first is bare W(110), and the second is amorphous Si₃N₄ with 4.3 NH₂ and 4.3 NH per nm²", "Selective deposition: HfCp(NMe₂)₃ [(cyclopentadienyl)tris(dimethylamido)hafnium], after each inhibitor, on two surfaces. The first is bare W(110), and the second is amorphous Si₃N₄ with 4.3 NH₂ and 4.3 NH per nm²"], "method": "Plane-wave PAW DFT, on periodic slabs. Learned potentials quenched any glass and proposed the poses and paths, and r²SCAN+rVV10 refined the lowest, so it gives the structures, bond lengths and charges. The other functionals' energies are single points on those structures, with hybrids only where the slab has a gap. A lower pose or path may exist, and only a few sorts of first reaction were searched. On a layer those were up to three sorts at what is left of the surface, and one attack on the inhibitor.", "known_errors": "Such calculations failed our test of whether they predict a measured selectivity. A kinetic rule, which we fixed beforehand, turned their energies into a call of growth on one surface, on the other, or with no selectivity. It was right for 22 of 50 published cases (44%), where always saying “no selectivity” is right for 25. Of the 25 selective cases it got 6 and had 3 backwards, and it called 9 of the other 25 selective. Where all the functionals agreed it was right for 19 of 38. On 24 further cases it got 11, as does that same guess. This tests the slabs, the energies and that rule together, and says nothing of any one energy's accuracy. The simpler comparisons of rates that are given here weren't tested themselves, and neither they nor the methods' agreement should be read as a forecast of whether or where a film grows. Each surface is one small, ideal patch, which is taken to stay as it is. A rate is that of the most reactive site that was found, however scarce, so a face with few such sites can seem as reactive as one with many. Steps, grain boundaries, dirt, later reactions, the precursor's decomposition in the gas and the growth of nuclei are left out, so a ratio of first steps' rates isn't a film's selectivity. This method's transition states missed our check against measurements: r²SCAN+rVV10 put 18 of 19, mostly of small molecules on silicon and metals, lower against the gas than experiments do, and was off by 0.38 eV on average (76% of their mean size, or 3.7 decades in a rate at 250 °C), and rev-vdW-DF2 by 0.30 eV (59%). A second check judged r²SCAN+rVV10's mean errors by pass marks that we fixed beforehand. Its measurements are mostly of small molecules, and its desorptions mostly of weakly bound ones, near 200 K. The 55 free-energy barriers to desorption from metals were 22% off, mostly too high, which passes, but is no better than guessing one value for all (rev-vdW-DF2 was 30% off, mostly too low, and misses). Without Au and Ag r²SCAN+rVV10's error is 32%, which would miss. The 31 on bare oxides and graphite were 18% off, which passes (rev-vdW-DF2 was 29% off, and misses). The 20 prefactors of desorption were 1.5 decades off, mostly too high, which only just passes, but is no better than guessing one value for all. The 16 free-energy barriers to a first reaction on metals were 26% off, mostly too low, which misses (rev-vdW-DF2 was 26% off, mostly too low, and misses). The 14 free-energy barriers to a layer's decomposition on metals were 51% off, mostly too high, which misses, and is no better than guessing one value for all (rev-vdW-DF2 was 50% off, and misses). The worst was four times too high, in a perfect layer that left its fragments no free site, and 3 more layers gave no value. The 10 chances that a precursor reacts at a collision were 4.2 decades off, too high in 8, which misses, and is no better than guessing one value for all (rev-vdW-DF2 was 4.0 decades off, too high in 8, and misses). About half of those references are our estimates from the dose that saturates a face, whereas the calculation is for its best site. The 12 chances that H₂ or CH₄ reacts at a collision with a metal were 1.6 decades off, too high in 12, which passes (rev-vdW-DF2 was 1.0 decades off, too high in 10, and passes). The 43 full layers' densities were 27% off, which misses. On metals the outcome was right for 42 of 43 molecules that react on heating, and 18 of 27 that leave whole, which misses. Another 5 of its slowest cases hadn't ended. No rate was checked for a precursor of Mo, Ru or Hf, on a native oxide, or for any precursor on a layer. The Si₃N₄ slab isn't in its lowest form. The values here count from the slab as it was prepared, unless they say otherwise.", "definitions": "Energies are electronic ones, in eV, with no zero-point term. A binding energy, a top and a reaction energy count from the surface and the molecule apart, and are negative where they lie lower. A reaction's top is its highest saddle, or what stands in for one, and its products may lie higher still. Its barrier is that top above the whole molecule's bound state, as it's given. No barrier was searched between that state and the gas or a path's start, so the desorption barrier is taken as the binding's size. A reaction's values are those of the site where its path was followed, and its product may lie lower at another. A table of the fastest reaction's rates takes each method's own fastest at each temperature. But on a layer each reaction's way in from the gas was followed too, and gives the top where it's the harder step. A layer's loss counts from the intact layer, with any co-reactant apart. It's that of one of the better-held molecules, so a weaker one may go sooner, and the last ones later. A method that has no value for it is given r²SCAN+rVV10's in the fates. Those and the uptakes are a freshly dosed layer's, before any co-reactant. A star marks what is bound to the surface, and ·H a molecule or ligand that has taken up a hydrogen.", "rates": {"about": "Rates are by transition-state theory, from each named method's energies on r²SCAN+rVV10's structures, with a value for each temperature. The spread is the range of the methods' logarithms. rev-vdW-DF2 and optB88-vdW are close kin, so their agreement shows little. Gases are ideal, with their translation, rigid rotation, symmetry number and spin. Calculated vibrations are r²SCAN+rVV10's harmonic ones, of the whole molecule and of the surface's light atoms that it engages. A small imaginary one counts as real, and any under 50 cm⁻¹ is raised to that. Estimated vibrations come from a rule of ours, which turns a gas's rigid motions into soft vibrations and is fitted to calculated ones, so their prefactors are only typical ones. On 919 calculated states, most of them outside that fit, it misses the free energy's thermal part by 12% on average (about 13-fold in a rate at 280 °C), and by far more with bulky ligands, so it's shifted to match a like calculated state where there is one. For a bulky precursor that is bonded or reacting on an insulator's layer, that shift instead comes from fits of ours to how tightly its structure is held, made on about 4,000 calculated states. With each face left out in turn, they miss those states' thermal part by 5% on average (about threefold in a rate at 250 °C). They're less sure in the most crowded states, and at a top that is no saddle. On a conductor's layer the same fits are used, and are less sure, since they were made on insulators. They're corrected there by half of their mean miss on the clean face, for that precursor or else for others. Every site is taken to cover 0.2 nm², to match the calculated one, to ignore its neighbours and to trap each molecule that strikes it while it's empty. Desorption follows from that by detailed balance. “At once” marks a constant over kT/h, about 10¹³ s⁻¹, where this theory fails and no spread is given. A reaction's rate is how fast an unreacted site is converted for good, if that were its only reaction. A product can fall back until its by-product leaves, or until a further step uses it up, which is assumed to take a second. Only the time that a site spends unreacted is counted, so a rate can exceed that step's. A layer's group that leaves as a molecule counts as lost only once it's in the gas. An H atom that splits off an arriving molecule on a metal is assumed not to return. The rate includes the wait for a molecule, so it can't exceed the collisions, and methods that all reach that limit may still differ on the barrier. Tunnelling, other conformers and a weakly bound molecule's free gliding are left out, so the spread isn't the whole error. These are single steps on an ideal face, and not rates of growth.", "celsius": [150, 250, 350], "pressures_Pa": {"precursor": 10, "inhibitor": 100, "co-reactant": 100}}, "surfaces": {"W(110)": {"is": "bare W(110)", "work_function_eV": {"r²SCAN+rVV10": 4.99}}, "Si₃N₄": {"is": "amorphous Si₃N₄ with 4.3 NH₂ and 4.3 NH per nm²", "note": "This is one patch of 1.2 nm² of one glass, whose sites differ from each other and from other patches'. Its top has tetrahedra that share an edge, which may be unusually reactive.", "slab's_band_edges_from_the_vacuum_eV": {"r²SCAN+rVV10": {"highest_filled": -4.53, "lowest_empty": -0.76}, "HSE06-D3(BJ)": {"highest_filled": -5.15, "lowest_empty": -0.75}}}}, "precursor_on_the_clean_surfaces": {"W(110)": {"cell": "1.13 nm², 64 atoms before the gas, 3×3 k-points and 510 eV", "doubts": ["Some of these results are doubtful; see the notes after them."], "whole_molecule": {"held_by": "3 bonds between its Hf and the face's W, 7 bonds between its C and the face's W and 2 bonds between its N and the face's W", "shortest_distances_Å": {"its Hf to the face's W": 2.91, "its C to the face's W": 2.22, "its N to the face's W": 2.3}, "its_most_stretched_bond": "Hf–C, by 90%", "bader_charge_of_the_bound_molecule_e": -1.34, "binding_energy_eV": {"r²SCAN+rVV10": -4.46, "rev-vdW-DF2": -3.85, "optB88-vdW": -3.6, "spread": "0.86 eV (19%)"}, "vibrations": "calculated", "desorption": {"log10_prefactor_per_second_at_250_C": 22.3}}, "fastest_reaction_by_r²SCAN+rVV10_at_250_C": {"equation": "HfCp(NMe₂)₃ → C₁₁H₂₂HfN₃* + H*, by C–H scission", "doubts": ["Its top is the highest structure on the lowest way through all that DFT's search calculated, and may be no true saddle.", "Some of these results are doubtful; see the notes after them."], "sort": "scission of one of its C–H bonds", "lengths_at_its_top_Å": {"C–H, parting": 1.48}, "bader_charge_of_the_gas's_atoms_at_its_end_e": -2.16, "barrier_eV": {"r²SCAN+rVV10": 0.51, "rev-vdW-DF2": 0.52, "optB88-vdW": 0.62, "spread": "0.11 eV (22%)"}, "vibrations": "calculated", "log10_prefactor_per_second_at_250_C": 12.9, "notes_on_the_results": {"doubts": ["An approximate top stands in for its transition state, so its rate is rough.", "On its path the molecule comes near its periodic image, so the values include that contact."]}}, "other_reactions": [{"equation": "HfCp(NMe₂)₃ → Hf(C₅H₅)(NMe₂)₂* + NMe₂*", "doubts": ["Some of these results are doubtful; see the notes after them."], "notes_on_the_results": {"doubts": ["On its path the molecule comes near its periodic image, so the values include that contact.", "Its reaction energy is that of a lower form of the product, to which no way was calculated."]}}, {"equation": "HfCp(NMe₂)₃ → Hf(NMe₂)₃* + C₅H₅*", "no_result": "DFT followed it, but its top, its product or its rate was unsound, so its values are left out. As calculated it wasn't clearly faster than those that are given, though it might be."}], "notes_on_the_results": {"doubts": ["The bound molecule comes within 2.2 Å of its periodic image, so its energy includes that contact.", "The bound molecule has a bond far longer than in the gas (Hf–C, by 90%), so it's only loosely called whole. Its binding, and the barriers that count from it, are those of a molecule that has already opened or partly come apart."]}}, "Si₃N₄": {"cell": "1.16 nm², 105 atoms before the gas, 1×1 k-points and 510 eV", "doubts": ["Some of these results are doubtful; see the notes after them."], "whole_molecule": {"held_by": "1 hydrogen bond between its N and the face's H", "shortest_distances_Å": {"its N to the face's H": 2.15}, "bader_charge_of_the_bound_molecule_e": 0.0, "binding_energy_eV": {"r²SCAN+rVV10": -1.09, "rev-vdW-DF2": -0.96, "optB88-vdW": -1.28, "HSE06-D3(BJ)": -1.22, "ωB97M-V": -1.21, "spread": "0.32 eV (29%)"}, "vibrations": "calculated", "desorption": {"log10_prefactor_per_second_at_250_C": 19.2}}, "fastest_reaction_by_r²SCAN+rVV10_at_250_C": {"equation": "N–H* + HfCp(NMe₂)₃ → N–Hf(C₅H₅)(NMe₂)₂* + HNMe₂", "sort": "exchange of its NMe₂ with the face's N–H", "lengths_at_its_top_Å": {"N–H, parting": 1.25, "H–N, forming": 1.35, "Hf–N, forming": 2.56}, "barrier_eV": {"r²SCAN+rVV10": 0.61, "rev-vdW-DF2": 0.66, "optB88-vdW": 0.67, "HSE06-D3(BJ)": 0.62, "ωB97M-V": 0.67, "spread": "0.06 eV (10%)"}, "reaction_energy_with_the_by_product_in_the_gas_eV": {"r²SCAN+rVV10": -0.83, "rev-vdW-DF2": -0.72, "optB88-vdW": -0.96, "HSE06-D3(BJ)": -1.06, "ωB97M-V": -1.0, "spread": "0.34 eV (41%)"}, "desorption_barrier_of_the_by_product_eV": {"r²SCAN+rVV10": 0.34, "rev-vdW-DF2": 0.2, "optB88-vdW": 0.33, "HSE06-D3(BJ)": 0.26, "ωB97M-V": 0.4, "spread": "0.20 eV (59%)"}, "vibrations": "calculated", "log10_prefactor_per_second_at_250_C": 11.1}, "other_reactions": [{"equation": "N–H* + HfCp(NMe₂)₃ → N–Hf(NMe₂)₃* + CpH", "doubts": ["Some of these results are doubtful; see the notes after them."], "r²SCAN+rVV10": {"reaction_energy_with_the_by_product_in_the_gas_eV": -0.12}, "notes_on_the_results": {"doubts": ["On its path the molecule comes near its periodic image, so the values include that contact."]}}, {"equation": "HfCp(NMe₂)₃ → HfC₁₁H₂₃N₃*, with new covalent bonds", "no_result": "DFT followed it, but its top, its product or its rate was unsound, so its values are left out. As calculated it wasn't clearly faster than those that are given, though it might be."}], "notes_on_the_results": {"doubts": ["The search for poses also met a reacted state at about -1.5 eV in r²SCAN+rVV10, below the bound molecule and every product on the surface that is given. No path to it is given, so the molecule may be held more firmly than these values and rates suggest."]}}}, "inhibitor_on_the_clean_surfaces": {"W(110)": {"cell": "1.13 nm², 64 atoms before the gas, 3×3 k-points and 510 eV", "whole_molecule": {"held_by": "1 bond between its N and the face's W", "shortest_distances_Å": {"its N to the face's W": 2.39}, "bader_charge_of_the_bound_molecule_e": 0.0, "binding_energy_eV": {"r²SCAN+rVV10": -1.43, "rev-vdW-DF2": -1.23, "optB88-vdW": -1.27, "spread": "0.20 eV (14%)"}, "vibrations": "calculated", "desorption": {"log10_prefactor_per_second_at_250_C": 17.0}}, "fastest_reaction_by_r²SCAN+rVV10_at_250_C": {"equation": "NMe₃ → C₃H₈N* + H*, by C–H scission", "doubts": ["Some of these results are doubtful; see the notes after them."], "sort": "scission of one of its C–H bonds", "lengths_at_its_top_Å": {"C–H, parting": 1.46}, "bader_charge_of_the_gas's_atoms_at_its_end_e": -0.98, "barrier_eV": {"r²SCAN+rVV10": 0.56, "rev-vdW-DF2": 0.57, "optB88-vdW": 0.66, "spread": "0.10 eV (18%)"}, "top_eV": {"r²SCAN+rVV10": -0.86, "rev-vdW-DF2": -0.66, "optB88-vdW": -0.6, "spread": "0.26 eV (30%)"}, "vibrations": "calculated", "log10_prefactor_per_second_at_250_C": 12.5, "notes_on_the_results": {"doubts": ["Its reaction energy is that of a lower form of the product, to which no way was calculated."]}}}, "Si₃N₄": {"cell": "1.16 nm², 105 atoms before the gas, 1×1 k-points and 510 eV", "whole_molecule": {"held_by": "1 hydrogen bond between its N and the face's H", "shortest_distances_Å": {"its N to the face's H": 2.1}, "bader_charge_of_the_bound_molecule_e": 0.0, "binding_energy_eV": {"r²SCAN+rVV10": -0.56, "rev-vdW-DF2": -0.52, "optB88-vdW": -0.65, "HSE06-D3(BJ)": -0.62, "ωB97M-V": -0.6, "spread": "0.13 eV (23%)"}, "vibrations": "calculated", "desorption": {"log10_prefactor_per_second_at_250_C": 15.8}}, "fastest_reaction_by_r²SCAN+rVV10_at_250_C": {"equation": "NMe₃ → C₃H₉N*, with new covalent bonds, with further changes of bonds", "doubts": ["Some of these results are doubtful; see the notes after them."], "sort": "a reaction in which the face's N–Si bond parts", "lengths_at_its_top_Å": {"N–Si, parting": 2.61, "N–Si, forming": 2.3}, "bader_charge_of_the_gas's_atoms_at_its_end_e": 0.01, "barrier_eV": {"r²SCAN+rVV10": 1.23, "rev-vdW-DF2": 1.25, "optB88-vdW": 1.24, "HSE06-D3(BJ)": 1.33, "ωB97M-V": 1.24, "spread": "0.10 eV (8%)"}, "top_eV": {"r²SCAN+rVV10": 0.66, "rev-vdW-DF2": 0.73, "optB88-vdW": 0.59, "HSE06-D3(BJ)": 0.71, "ωB97M-V": 0.64, "spread": "0.14 eV (21%)"}, "vibrations": "calculated", "log10_prefactor_per_second_at_250_C": 11.2, "notes_on_the_results": {"doubts": ["By r²SCAN+rVV10 at 250 °C its product mostly falls back, so its rate rests on the assumed further step, and would be higher if that is quicker.", "Bonds other than its own changed too, and the energies include that."]}}}}, "inhibitor_layers": {"Si₃N₄": {"no_layer": "No layer was built, since by r²SCAN+rVV10 the whole molecule leaves within a second even at 100 °C, and no reaction that was found would leave a lasting product within an hour at 1 kPa and up to 400 °C."}}, "precursor_on_a_full_layer": {"W(110)": {"cell": "1.48 nm², with 144 atoms in the slab and its layer, 2×2 k-points and a cutoff of 510 eV", "not_searched": ["The clean face's reaction HfCp(NMe₂)₃ → Hf(NMe₂)₃* + C₅H₅* wasn't searched here."], "whole_molecule": {"held_by": "no bond or hydrogen bond, going by distances", "shortest_distances_Å": {"its Hf to an inhibitor's H": 3.38}, "height_of_its_Hf_above_the_undisturbed_layer's_highest_heavy_atom_Å": 3.6, "bader_charge_of_the_bound_molecule_e": -0.02, "binding_energy_eV": {"r²SCAN+rVV10": -0.77, "rev-vdW-DF2": -0.63, "optB88-vdW": -0.87, "spread": "0.24 eV (31%)"}, "vibrations": "estimated", "desorption": {"log10_prefactor_per_second_at_250_C": 19.1}}, "fastest_reaction_by_r²SCAN+rVV10_at_250_C": {"equation": "HfCp(NMe₂)₃ → C₁₁H₂₂HfN₃* + H*, by C–H scission", "doubts": ["Some of these results are doubtful; see the notes after them."], "sort": "scission of one of its C–H bonds", "lengths_at_its_top_Å": {"C–H, parting": 1.67}, "barrier_eV": {"r²SCAN+rVV10": 1.67, "rev-vdW-DF2": 1.73, "optB88-vdW": 1.71, "spread": "0.06 eV (4%)"}, "top_eV": {"r²SCAN+rVV10": 0.9, "rev-vdW-DF2": 1.1, "optB88-vdW": 0.84, "spread": "0.26 eV (29%)"}, "reaction_energy_eV": {"r²SCAN+rVV10": 0.59, "rev-vdW-DF2": 0.79, "optB88-vdW": 0.48, "spread": "0.31 eV (53%)"}, "vibrations": "estimated", "log10_prefactor_per_second_at_250_C": 11.7, "notes_on_the_results": {"doubts": ["By r²SCAN+rVV10 at 250 °C its H could return within a second, so its rate holds only if that H is carried off.", "Its product has a HfC₁₁H₂₂N₃ with no bond to the face or the layer. Whether that would stay wasn't calculated.", "The search moved inhibitors by up to 1.9 Å across the face, and the energies include that. No barrier to those moves was calculated, so the layer may block more than this shows."]}}}}, "precursor_on_a_layer_with_one_molecule_missing": {"W(110)": {"cell": "1.48 nm², with 132 atoms in the slab and its layer, 2×2 k-points and a cutoff of 510 eV", "not_searched": ["The clean face's reaction HfCp(NMe₂)₃ → Hf(NMe₂)₃* + C₅H₅* wasn't searched here."], "whole_molecule": {"held_by": "no bond or hydrogen bond, going by distances", "shortest_distances_Å": {"its H to the face's W": 3.02}, "height_of_its_Hf_above_the_undisturbed_layer's_highest_heavy_atom_Å": 2.7, "bader_charge_of_the_bound_molecule_e": -0.06, "binding_energy_eV": {"r²SCAN+rVV10": -1.08, "rev-vdW-DF2": -0.92, "optB88-vdW": -1.22, "spread": "0.30 eV (28%)"}, "vibrations": "estimated", "desorption": {"log10_prefactor_per_second_at_250_C": 19.1}}, "fastest_reaction_by_r²SCAN+rVV10_at_250_C": {"equation": "HfCp(NMe₂)₃ → C₁₁H₂₂HfN₃* + H*, by C–H scission", "doubts": ["Some of these results are doubtful; see the notes after them."], "sort": "scission of one of its C–H bonds", "lengths_at_its_top_Å": {"C–H, parting": 1.49}, "barrier_eV": {"r²SCAN+rVV10": 0.92, "rev-vdW-DF2": 0.98, "optB88-vdW": 1.08, "spread": "0.16 eV (17%)"}, "top_eV": {"r²SCAN+rVV10": -0.15, "rev-vdW-DF2": 0.06, "optB88-vdW": -0.14, "spread": "0.21 eV (140%)"}, "reaction_energy_eV": {"r²SCAN+rVV10": -0.87, "rev-vdW-DF2": -0.56, "optB88-vdW": -0.8, "spread": "0.31 eV (36%)"}, "vibrations": "estimated", "log10_prefactor_per_second_at_250_C": 12.2, "notes_on_the_results": {"doubts": ["By r²SCAN+rVV10 at 250 °C its H could return within a second, so its rate holds only if that H is carried off."]}}, "other_reactions": [{"equation": "[C₃H₈N]* + HfCp(NMe₂)₃ → NMe₂* + [C₃H₈N]Hf(C₅H₅)(NMe₂)₂*, where the inhibitor's group is in square brackets", "doubts": ["Some of these results are doubtful; see the notes after them."], "r²SCAN+rVV10": {"reaction_energy_eV": 0.12}, "notes_on_the_results": {"doubts": ["Its product is a neutral HfC₁₂H₂₅N₃ with no bond to the face or the layer, which could desorb. That wasn't calculated, so its rate isn't that of anything's staying, and leaves out any escape before that product falls back."]}}]}}, "comparison": {"about": "These are calculated steps on ideal slabs, and no forecast of whether or where a film grows, even where the methods agree. A rule that we built on such steps called 22 of 50 published cases of selective deposition rightly (44%), where always saying “no selectivity” gets 25. What follows comes from the same states as the rates above. The precursor's uptake is how often an empty site gains it for at least a second. Where the bound molecule stays that long, every collision is assumed to count, less any that a calculated saddle before that state turns back. Otherwise it's the collisions times the chance of its likeliest reaction that leaves its central atom there. It has a range where a product can fall back or carry that atom off, or where the whole molecule, if it ignored its neighbours, would fill most sites but leaves within a second, as the further step that uses that state up takes a second or no time. Where r²SCAN+rVV10 has a by-product leave within that second, its calculated exit is the further step, and gives no range. By our own criterion the inhibitor stays where a lone molecule takes the layer's form within 100 s at 100 Pa, and then can't return to the gas within a second. A form that loses an H to a metal, or an acidic one to a bare metallic nitride's N or a metal's adsorbed O (whose hop to the metal is assumed), stays instead unless it's over 0.2 eV uphill in free energy, with that H adsorbed or gone as H₂ at 0.1 Pa, and always where we lack the H's energy. The layer is then taken to be complete, unless heat removes one of its molecules, or takes one over the top of a scission on a metal (other than a β hydrogen's), within a second, which may only thin it, and the precursor then has no rate. Nor has it where a form that wouldn't last crosses such a top, or loses one of two fragments other than H, sooner than it returns to the gas. Otherwise, where no form stays the surface is taken to be clean, though a few molecules may still break there, and where only another form does, whose layer wasn't calculated, the precursor has no rate. A layer is full by our own cut-off on what a further molecule gains, and a missing molecule's site is as it was before the inhibitor came. Further bonds, cross-links and reactions of a molecule's leftover ligands are left out, and only a few sorts of loss were searched. A form that has given off a by-product is assumed not to return, though on a hydroxylated oxide it might, by taking a neighbouring OH's proton.", "the_inhibitor's_fate": {"W(110)": {"note": "These leave out its decomposition, which has no calculated rate.", "r²SCAN+rVV10": ["stays unless it decomposes", "stays unless it decomposes", "stays but may not fill its layer"], "rev-vdW-DF2": ["stays but may not fill its layer", "stays but may not fill its layer", "stays but may not fill its layer"], "optB88-vdW": ["stays but may not fill its layer", "stays but may not fill its layer", "stays but may not fill its layer"]}, "Si₃N₄": {"r²SCAN+rVV10": ["reacts too slowly to stay", "doesn't stay", "doesn't stay"], "rev-vdW-DF2": ["reacts too slowly to stay", "doesn't stay", "doesn't stay"], "optB88-vdW": ["reacts too slowly to stay", "doesn't stay", "doesn't stay"], "HSE06-D3(BJ)": ["doesn't stay", "doesn't stay", "doesn't stay"], "ωB97M-V": ["doesn't stay", "doesn't stay", "doesn't stay"]}}, "log10_of_the_precursor's_uptake_on_W(110)_over_that_on_Si₃N₄": {"without the inhibitor": {"r²SCAN+rVV10": [2.6, 3.7, 4.4], "rev-vdW-DF2": [4.7, 5.4, 5.8], "optB88-vdW": [1.1, 2.4, 3.3], "spread": [3.6, 3.0, 2.5]}}, "at_250_C": {"the inhibitor": "By r²SCAN+rVV10, on W(110) the inhibitor stays unless it decomposes, and on Si₃N₄ it doesn't stay. On W(110) H₂O may remove the layer quickly, but that step has no sound rate. On W(110) no rate is given for the layer's loss by heat.", "without the inhibitor": "By r²SCAN+rVV10, on W(110) the precursor binds by 4.5 eV and stays, and is assumed to be taken up at every collision, which is an upper limit, as any barrier on its way in is left out. On W(110) its bound state already has a bond far longer than in the gas, and so is partly reacted. On Si₃N₄ the precursor is taken up by reacting (N–H* + HfCp(NMe₂)₃ → N–Hf(C₅H₅)(NMe₂)₂* + HNMe₂), at about 10^0 s⁻¹. On Si₃N₄ a reaction whose path wasn't found could be faster. Its calculated uptake is at least tenfold faster on W(110) by all 3 methods. It's over 1 s⁻¹ on both by r²SCAN+rVV10 and optB88-vdW."}}, "run_times": {"about": "Measured hours of all the calculations that this pair draws on, most of which other records share. A card is a GPU.", "programs": ["dft", "dft", "PET-MAD-S 1.6.0", "simple-dftd3 1.7"], "r²SCAN+rVV10": {"core_hours": 1647.72, "card_hours": 0.26}, "rev-vdW-DF2": {"core_hours": 143.85}, "optB88-vdW": {"core_hours": 146.03}, "HSE06-D3(BJ)": {"core_hours": 1.19, "card_hours": 0.08}, "ωB97M-V": {"core_hours": 2.42, "card_hours": 0.13}, "searches, and other runs": {"core_hours": 396.23, "card_hours": 0.17}}}